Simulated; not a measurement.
{"material": "amorphous SiO₂/largely crystalline HfO₂ with an oxide layer of 75% Sr and 25% Li", "family": "dipole layers between amorphous silica and largely crystalline hafnia", "design": {"dopant": "Sr", "codopant": "Li", "share": 25}, "added_cations_1e14_per_cm2": {"Li": 1.81, "Sr": 5.44}, "method": "Learned potentials made this structure. NEP89 quenched the two films, and PET-MAD relaxed them, and then, with every mass set to 25 u, melted the middle of the stack at 5000 K, held it at 3200 K for 4.5 ps, cooled it to 1400 K in 9 ps and then to 100 K, and relaxed it. r²SCAN at 500 eV (PAW, Γ point, dipole correction) then relaxed it for up to 12 steps, towards 0.12 eV/Å. Atoms tagged 0 stayed where the potentials put them, and those tagged 2 moved as one body. The undoped stacks' and crystalline oxides' values were calculated beforehand in the DFT code, with the same PAW files. A threshold shift is the vacuum step of a blank, which is the same stack with a layer of HfO₂, less this stack's.", "check_against_measurements": "This method missed its check: for six elements, differences between mean shifts were 0.32 V off, where 0.25 was allowed and predicting no change gives 0.44. That supports a large change's direction, and not its size. The other quantities are unchecked. No measured shift was compared for Li. Measured with Sr alone, in other stacks: the most negative of five caps of unknown dose (Kirsch et al., Applied Physics Letters, 2008), whose shifts were 0.25 to 0.6 V in size (Sivasubramani et al., VLSI Symposium 2007).", "limits": "There is no silicon channel, gate metal or fixed charge, and the layer was put at the interface by hand. The potentials have no explicit long-range electrostatics. PET-MAD's energies favour large dipoles more than r²SCAN's do, so it probably exaggerates differences between layers. The slab's free faces can set its gap. The melt's height is fixed by an assumed volume for each oxide, which the added thickness mostly repeats.", "note": "This is one small glass. Its step scatters from glass to glass by 0.6 to 1.2 V, depending on the layer, so only the mean of many is a prediction. A state's shares are as the DFT code divides it among the atoms, and another division would give other shares.", "zero_of_the_shifts": "The blank only adds HfO₂ to HfO₂, which should shift nothing, yet its vacuum step lies 0.26 ± 0.05 V from that of the stack with no layer, for an unknown cause. So the zero of these shifts is unsure by about that much, and those from the blank were mostly more negative than the measured ones.", "threshold_shift_of_all_cells_V": {"mean": -1.219, "standard_error": 0.075, "cells": 128, "mean_from_the_stack_with_no_layer": -0.954}, "r2SCAN": {"vacuum_step_hafnia_less_silica_eV": -0.624, "slab_gap_eV": 4.229, "highest_filled_state_shares": {"O": 0.95, "Si": 0.0, "Hf": 0.05, "Sr": 0.0, "Li": 0.0}, "lowest_empty_state_shares": {"O": 0.65, "Si": 0.14, "Hf": 0.06, "Sr": 0.14, "Li": 0.01}, "threshold_shift_V": -1.282, "largest_force_left_eV_per_angstrom": 0.083, "dopants": {"Li": {"effective_coordination_number": 3.29, "oxygen_bond_angstrom": 1.971, "share_of_its_oxygens_on_Si": 0.29, "share_of_its_oxygens_on_Hf": 0.86}, "Sr": {"effective_coordination_number": 4.68, "oxygen_bond_angstrom": 2.476, "share_of_its_oxygens_on_Si": 0.48, "share_of_its_oxygens_on_Hf": 0.63}}, "Si_O_Si_bridges": 43, "oxygens_on_one_Si": 11, "O_O_bonds": 0}, "structure_from_the_learned_potentials": {"cell_angstrom": [10.5, 10.5, 29.0], "elements": "O O O O O Si O Si O O O O Si O Si O Si O Si O O O O Si O Si Si Si O Si O O O Si O Si Si O Si Si O O Si O O Si O Si O O O O O O O Si Si O O O O Si O O O O O O Si O O Si O Hf O O O O Hf Hf O O Hf O O Hf O O Hf O Hf O O O O O Hf O Hf O O O O O O O Hf O O O Hf Hf Hf O O Hf O Hf Hf O O O Hf Hf Hf O O O O O O Hf Hf Hf O O Hf O O O O O O Hf Sr Sr O Li Sr O Li Sr O Sr O O O Sr O", "tags": "000101110101011001100000000101101110000000101101110011000101111110111101122221211211221121212222121122221221211221121212221111222112111211111212111111111111111", "positions_angstrom": [[1.98, 3.914, 8.076], [7.871, 2.614, 8.194], [5.545, 5.747, 6.698], [2.688, 9.367, 10.824], [4.013, 0.08, 6.118], [8.991, 1.698, 12.317], [4.776, 7.696, 10.249], [0.455, 6.044, 11.393], [9.98, 6.447, 5.316], [8.198, 5.451, 12.776], [4.756, 4.007, 8.465], [3.491, 8.883, 13.087], [0.583, 4.335, 8.805], [6.869, 9.392, 10.231], [9.33, 4.478, 13.451], [0.914, 9.46, 9.055], [7.845, 2.907, 6.579], [0.185, 4.971, 12.594], [2.187, 10.351, 9.678], [8.814, 4.104, 6.057], [8.344, 1.584, 5.743], [6.611, 7.559, 8.375], [1.002, 4.284, 5.662], [5.262, 9.753, 6.734], [1.362, 9.98, 6.541], [8.335, 0.04, 6.266], [10.143, 5.045, 6.156], [5.407, 1.548, 14.316], [5.351, 8.254, 6.11], [2.587, 2.144, 14.551], [0.997, 10.065, 12.476], [2.798, 0.661, 8.369], [9.48, 6.622, 10.879], [5.011, 9.085, 13.532], [3.934, 1.362, 15.04], [9.176, 7.733, 5.954], [5.084, 4.227, 6.896], [10.095, 8.07, 7.251], [2.203, 3.553, 6.488], [0.196, 9.522, 7.606], [6.27, 3.27, 6.328], [4.989, 9.603, 8.321], [1.399, 1.102, 12.061], [9.394, 0.018, 7.521], [5.389, 3.066, 13.728], [5.428, 6.943, 11.521], [2.123, 1.965, 6.183], [2.006, 8.675, 12.434], [5.515, 0.161, 13.374], [6.767, 6.292, 10.859], [6.756, 10.362, 6.605], [8.835, 9.25, 5.337], [1.417, 7.302, 11.627], [1.332, 8.179, 13.977], [10.26, 2.956, 8.978], [2.582, 0.539, 6.77], [6.294, 7.138, 6.827], [2.126, 9.688, 16.276], [7.734, 7.048, 6.146], [2.797, 3.761, 14.586], [8.399, 4.308, 10.266], [8.163, 5.632, 11.173], [4.505, 5.715, 12.133], [0.095, 1.978, 12.282], [8.595, 0.269, 12.861], [10.331, 5.324, 7.759], [1.789, 1.24, 10.496], [1.079, 5.092, 10.173], [8.716, 2.878, 9.536], [1.331, 1.714, 15.412], [3.7, 4.014, 6.079], [5.826, 8.627, 9.346], [7.455, 3.381, 18.232], [1.894, 7.36, 22.156], [5.392, 0.677, 23.684], [0.144, 0.99, 21.858], [5.391, 3.484, 23.622], [8.567, 3.034, 13.124], [8.895, 2.11, 22.151], [7.291, 1.858, 19.438], [9.864, 10.22, 15.82], [1.892, 0.677, 23.679], [3.996, 4.084, 18.634], [3.706, 7.773, 17.463], [5.396, 8.737, 23.63], [5.395, 7.361, 22.161], [0.801, 6.804, 16.969], [10.46, 9.146, 18.43], [3.645, 10.025, 23.256], [7.032, 5.928, 17.384], [0.146, 10.027, 23.254], [6.016, 5.711, 14.867], [3.644, 0.991, 21.864], [8.894, 5.924, 23.681], [5.389, 5.923, 23.684], [7.148, 8.769, 21.679], [3.598, 1.034, 19.638], [0.144, 6.243, 21.862], [0.591, 0.205, 17.156], [5.393, 2.01, 20.108], [1.892, 5.923, 23.677], [3.644, 6.244, 21.861], [1.89, 3.484, 23.617], [7.143, 6.245, 21.869], [9.517, 4.542, 15.009], [3.637, 3.513, 21.667], [0.141, 4.773, 23.246], [4.479, 4.961, 16.991], [0.144, 8.764, 21.676], [9.736, 5.083, 18.999], [0.342, 3.348, 19.452], [3.64, 4.774, 23.248], [5.393, 2.109, 22.155], [9.089, 2.239, 20.121], [1.761, 7.371, 19.927], [7.145, 10.027, 23.26], [5.564, 4.854, 19.597], [1.893, 2.109, 22.148], [6.886, 8.774, 19.243], [1.897, 8.735, 23.625], [8.892, 3.485, 23.62], [0.139, 3.515, 21.663], [2.11, 7.764, 15.793], [5.375, 6.818, 16.474], [0.05, 7.179, 18.806], [4.925, 9.933, 19.255], [7.142, 3.518, 21.669], [7.144, 0.994, 21.87], [8.896, 8.736, 23.633], [3.848, 2.137, 18.029], [3.5, 6.499, 15.049], [7.142, 4.774, 23.253], [7.434, 5.259, 19.114], [3.557, 8.328, 19.409], [8.485, 7.348, 19.65], [8.899, 0.678, 23.681], [4.405, 4.974, 14.07], [1.995, 4.388, 18.736], [5.297, 8.679, 15.074], [5.386, 7.542, 20.005], [1.881, 2.047, 20.117], [3.652, 8.767, 21.674], [2.389, 10.013, 19.149], [8.895, 7.363, 22.162], [8.987, 9.366, 10.831], [7.736, 9.83, 15.122], [6.484, 1.362, 15.498], [0.595, 9.893, 20.123], [7.27, 3.822, 15.858], [8.564, 1.739, 10.687], [0.578, 9.965, 14.433], [4.569, 10.297, 16.807], [5.899, 8.031, 12.646], [3.554, 3.89, 10.258], [6.449, 8.434, 17.366], [0.208, 2.128, 17.886], [2.58, 1.737, 12.937], [0.99, 4.148, 16.35], [7.595, 0.079, 18.769]]}, "structure_after_r2SCAN": {"cell_angstrom": [10.5, 10.5, 29.0], "elements": "O O O O O Si O Si O O O O Si O Si O Si O Si O O O O Si O Si Si Si O Si O O O Si O Si Si O Si Si O O Si O O Si O Si O O O O O O O Si Si O O O O Si O O O O O O Si O O Si O Hf O O O O Hf Hf O O Hf O O Hf O O Hf O Hf O O O O O Hf O Hf O O O O O O O Hf O O O Hf Hf Hf O O Hf O Hf Hf O O O Hf Hf Hf O O O O O O Hf Hf Hf O O Hf O O O O O O Hf Sr Sr O Li Sr O Li Sr O Sr O O O Sr O", "tags": "000101110101011001100000000101101110000000101101110011000101111110111101122221211211221121212222121122221221211221121212221111222112111211111212111111111111111", "positions_angstrom": [[1.98, 3.914, 8.076], [7.871, 2.614, 8.194], [5.545, 5.747, 6.698], [2.731, 9.423, 10.802], [4.013, 0.08, 6.118], [9.012, 1.781, 12.316], [4.767, 7.714, 10.192], [0.483, 6.119, 11.332], [9.98, 6.447, 5.316], [8.234, 5.54, 12.707], [4.756, 4.007, 8.465], [3.552, 8.957, 13.052], [0.583, 4.335, 8.805], [6.883, 9.423, 10.194], [9.364, 4.582, 13.394], [0.914, 9.46, 9.055], [7.845, 2.907, 6.579], [0.222, 5.068, 12.556], [2.166, 10.372, 9.662], [8.814, 4.104, 6.057], [8.344, 1.584, 5.743], [6.611, 7.559, 8.375], [1.002, 4.284, 5.662], [5.262, 9.753, 6.734], [1.362, 9.98, 6.541], [8.335, 0.04, 6.266], [10.143, 5.045, 6.156], [5.493, 1.596, 14.115], [5.351, 8.254, 6.11], [2.682, 2.227, 14.376], [1.064, 10.16, 12.457], [2.798, 0.661, 8.369], [9.504, 6.678, 10.803], [5.105, 9.146, 13.395], [4.012, 1.407, 14.827], [9.176, 7.733, 5.954], [5.084, 4.227, 6.896], [10.095, 8.07, 7.251], [2.203, 3.553, 6.488], [0.196, 9.522, 7.606], [6.27, 3.27, 6.328], [4.989, 9.603, 8.321], [1.405, 1.192, 12.006], [9.394, 0.018, 7.521], [5.465, 3.114, 13.529], [5.436, 6.932, 11.432], [2.123, 1.965, 6.183], [2.066, 8.751, 12.373], [5.586, 0.218, 13.168], [6.776, 6.29, 10.768], [6.756, 10.362, 6.605], [8.835, 9.25, 5.337], [1.441, 7.378, 11.56], [1.398, 8.236, 13.896], [10.26, 2.956, 8.978], [2.582, 0.539, 6.77], [6.294, 7.138, 6.827], [2.305, 9.787, 16.108], [7.734, 7.048, 6.146], [2.896, 3.833, 14.489], [8.429, 4.348, 10.222], [8.19, 5.687, 11.104], [4.511, 5.713, 12.029], [0.11, 2.073, 12.253], [8.632, 0.354, 12.876], [10.331, 5.324, 7.759], [1.704, 1.258, 10.419], [1.084, 5.111, 10.152], [8.718, 2.904, 9.529], [1.415, 1.746, 15.186], [3.7, 4.014, 6.079], [5.836, 8.64, 9.331], [7.708, 3.499, 18.065], [2.17, 7.491, 21.957], [5.667, 0.808, 23.484], [0.419, 1.122, 21.658], [5.666, 3.615, 23.422], [8.59, 3.13, 13.103], [9.17, 2.241, 21.952], [7.559, 1.974, 19.256], [10.032, 10.298, 15.771], [2.167, 0.809, 23.48], [4.226, 4.17, 18.41], [3.926, 7.861, 17.287], [5.671, 8.868, 23.431], [5.671, 7.492, 21.961], [0.986, 6.889, 16.831], [10.699, 9.246, 18.322], [3.92, 10.157, 23.056], [7.226, 6.033, 17.189], [0.421, 10.159, 23.054], [6.159, 5.799, 14.669], [3.919, 1.123, 21.664], [9.17, 6.056, 23.482], [5.665, 6.055, 23.484], [7.424, 8.9, 21.479], [3.868, 1.148, 19.454], [0.419, 6.375, 21.662], [0.807, 0.3, 17.046], [5.655, 2.133, 19.9], [2.168, 6.055, 23.478], [3.919, 6.376, 21.662], [2.166, 3.616, 23.417], [7.419, 6.376, 21.669], [9.56, 4.657, 14.949], [3.913, 3.645, 21.467], [0.417, 4.904, 23.047], [4.715, 4.998, 16.74], [0.419, 8.896, 21.476], [9.981, 5.193, 18.83], [0.603, 3.468, 19.28], [3.916, 4.905, 23.048], [5.668, 2.241, 21.955], [9.365, 2.34, 19.922], [2.039, 7.487, 19.741], [7.421, 10.158, 23.06], [5.778, 4.975, 19.372], [2.168, 2.24, 21.948], [7.126, 8.91, 19.042], [2.173, 8.866, 23.426], [9.168, 3.617, 23.421], [0.414, 3.646, 21.464], [2.275, 7.852, 15.664], [5.585, 6.924, 16.285], [0.289, 7.272, 18.673], [5.192, 10.042, 19.067], [7.418, 3.65, 21.469], [7.42, 1.126, 21.671], [9.171, 8.868, 23.434], [4.096, 2.224, 17.817], [3.628, 6.578, 14.896], [7.418, 4.906, 23.053], [7.653, 5.388, 18.923], [3.816, 8.44, 19.231], [8.715, 7.458, 19.443], [9.174, 0.809, 23.482], [4.512, 5.034, 13.976], [2.24, 4.518, 18.532], [5.453, 8.764, 14.931], [5.654, 7.66, 19.803], [2.165, 2.177, 19.918], [3.928, 8.899, 21.474], [2.663, 10.133, 18.914], [9.171, 7.495, 21.962], [8.97, 9.427, 10.906], [7.88, 9.906, 15.191], [6.546, 1.423, 15.322], [0.879, 10.002, 19.954], [7.327, 3.869, 15.722], [8.556, 1.785, 10.694], [0.748, 10.084, 14.397], [4.703, 10.409, 16.631], [5.924, 8.031, 12.528], [3.592, 3.747, 10.286], [6.688, 8.541, 17.17], [0.482, 2.249, 17.717], [2.643, 1.913, 12.733], [1.086, 4.27, 16.191], [7.817, 0.219, 18.508]]}, "run_times": ["melt and quench of 2 cells with the learned potential PET-MAD, 64 runs (159 atoms): 2,457 to 6,247 s each on 4 vCPUs (AMD EPYC, Intel Xeon).", "r²SCAN relaxation, 128 runs (159 atoms): 148 to 805 s each on 16 vCPUs (AMD EPYC, Intel Xeon).", "HSE06 single point, 4 runs (159 atoms): 485 to 818 s each on 16 vCPUs (AMD EPYC, Intel Xeon)."]}